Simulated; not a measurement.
{"formula": "TiO2", "space_group": "I4/mmm", "property": "spin–orbit splittings at the band edges", "method": {"name": "r²SCAN with spin–orbit coupling", "program": "dft", "known_error": "In our tests on 11 semiconductors with no atom heavier than tellurium, r²SCAN's split-off energies were typically 5% under the measured ones (in Carrier and Wei, arXiv:cond-mat/0403409), while its gaps are usually too narrow, and its spin splittings have had only one test against measurement (Sakano et al., arXiv:1205.3005)."}, "notes": ["The bands, and so the gap, were made self-consistent with spin–orbit coupling, with no atom moved.", "The crystal has an inversion, which with time reversal keeps every level twofold, so no band's spins are split.", "Coordinates of k are in the reciprocal axes of the conventional cell.", "The remaining notes are on the crystal's structure and ground state.", "The gap in r²SCAN is typically 20 to 30% too narrow, by our tests."], "values": {"r²SCAN_gap_without_the_coupling_eV": 2.09, "r²SCAN_gap_with_the_coupling_eV": 2.09, "valence_top_at": "zone-boundary point k = (1, 0, 0)", "conduction_bottom_at": "Γ", "valence_spin_splitting_meV": 0, "valence_spin_splitting_coefficient_α_eV_Å": 0, "conduction_spin_splitting_meV": 0, "conduction_spin_splitting_coefficient_α_eV_Å": 0}, "measured": ["Measured on TiO2 (anatase, I41/amd): band gap 3.25 eV.", "Measured on TiO2 (phase not stated): band gap 3.2 eV (pure).", "Measured on TiO2 (anatase, I41/amd): band gap 3.2 eV (bulk)."], "structure": {"cell": {"a": 8.698, "c": 3.762}, "sites": [["Ti", "8i", 0.2911, 0, 0], ["O", "8h", 0.1601, 0.1601, 0], ["O", "8j", 0.1512, 0.5, 0]], "relaxed_in": "r²SCAN", "starting_structure": "a calculated one from the Alexandria database"}, "ground_state": {"method": "r²SCAN", "program": "dft", "energy_above_hull_meV_per_atom": 44, "magnetic_order": "none"}, "notes_on_the_results": {"notes": ["Without the coupling, neither edge is a threefold level that lies clear of the other bands, so no split-off energy is given.", "The remaining notes are on the crystal's structure and ground state.", "The crystal's relaxation began in space group I4/m with 12 atoms in the primitive cell, and ended within 0.03 Å of the higher symmetry of space group I4/mmm.", "The crystal lies 44 meV per atom above another structure of this formula, a measured one (COD 7206075) in space group I4_1/amd.", "Another structure of this formula, a measured one (COD 9001681) in space group P4_2/mnm, lies 30 meV per atom below the crystal."]}, "run_times": {"this_property": ["r²SCAN+SOC single point with band energies (12 atoms, 81 k-points, with a search for the band edges over many further k-points): 15 s on 16 vCPUs (Intel Xeon)."]}}